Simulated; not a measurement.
{"stack_from_the_bottom_up": "Cu(001) | about 7.5 C atoms per nm² | Cu(001)", "subject": "The electrical resistance and the adhesion of a join that holds foreign atoms, such as an etch, a precursor or the air leaves, as at the floor of a via in a chip's wiring.", "series": ["Conductors on both sides of about 7.5 C atoms per nm² (what changes is the conductor)", "About 7.5 foreign atoms per nm² between two crystals of Cu(001) (what changes is their element)"], "method": {"structure": "Plane-wave PAW r²SCAN in our DFT code, at 0 K, with a smooth cutoff centred on 450 eV and no spin–orbit coupling. The slab has 128 atoms and 58 Å², with vacuum beyond it and a dipole correction. Its crystals share one plane lattice, at which each bulk was relaxed along the normal. Each lead's outer planes keep that bulk's spacing, and the upper ones move as one block. The rest was relaxed with 16 k-points in the plane and 0.2 eV of Gaussian smearing, without spin.", "search": "The learned potentials PET-MAD-XS and PET-MAD proposed forms, in 1,260 relaxations and short anneals. Those varied each crystal's translation and twin, the foreign atoms' places, and the number of each lead's atoms at its face (by whole formula units), which come from or go to its bulk. 3 of 4 independent searches ended within 0.01 J/m² of PET-MAD's lowest. r²SCAN relaxed 14 forms, and the lowest that kept both leads' crystals whole is given, whose start PET-MAD had put 0.03 J/m² over its own. The faces, their orientation and the repeat were chosen, and the foreign atoms were kept at the join and from forming a gas's molecules, so their loss wasn't tried.", "resistance": "Landauer transmission at zero bias between two semi-infinite perfect crystals, from plane-wave PAW DFT in our DFT code, in r²SCAN, PBEsol and LAK (the meta-GGA of Lebeda, Aschebrock and Kümmel), all on one structure. The junction's potential comes from a slab of 218 atoms, with about 15 Å or more of each crystal, k-points that span 38 Å or more, a Gaussian smearing of 0.1 eV and no search for lower electronic states. Each crystal's potential comes from a bulk run of its own. The plane waves fade out smoothly around 450 eV in r²SCAN, 390 eV in PBEsol and 570 eV in LAK. The conductance per area, G, is averaged over the electrons' energies at 300 K, with the atoms at rest, and is summed over 74 inequivalent k-points in r²SCAN, on a fixed mesh of 12×12. With G₁ and G₂ the perfect crystals' ballistic conductances, the specific resistance is 1/G − (1/G₁ + 1/G₂)/2, a formula that takes the arriving electrons' directions to be randomised. 1 fΩ m² is 10⁻¹⁵ Ω m².", "adhesion": "The work of separation is the least that was found for a cut at the join, with the foreign atoms free to take any place on either face, so a fast crack may need more. The leads' atoms only relax after each such move, though that can rebuild a face. None comes from or goes to the bulk on parting, so the faces keep any vacancies of the join. The potentials relaxed 692 partings, and r²SCAN their best 6. Those came from two independent searches, whose works differed by 0.15 J/m² (5.8%). They tried other places for the foreign atoms only in cuts that ran among them or within about a plane of the nearest, though then from any depth, and only relaxed the other cuts. Each half keeps the stack's plane lattice, and was shaken and relaxed by r²SCAN, with no other search for reconstructions. The energies are single points with 30 k-points and 0.15 eV of smearing, extrapolated to none, each with a search for lower electronic states, which tries other magnetic orders in r²SCAN only. PBEsol and RPBE use r²SCAN's structures, scaled evenly to their own mean volume of the two leads."}, "checks_and_errors": {"resistance": "This method missed its lab check. On sharp joins of 27 pairs of elemental metals, the main method differed from the resistances measured in cold, mostly sputtered multilayers by a factor of 1.8 on average, with 16 too high, and several off by over threefold. A magnet counted by a quarter of the sum of its two spins' resistances. Without the 4 pairs that mix most in those samples the mean factor was 1.6. Where two pairs' measurements differ by over 75%, it ordered them rightly 83% of the time. Through a layer of h-BN it was many orders of magnitude under the one measurement, whose transferred sheet may not have been in clean contact. We found no usable measurement for a conducting liner, a residue or a compound's join. As a second code, SIESTA with TBtrans repeated 88 of our smaller junctions in PBEsol, on the same structures and by the same formula. Of those, 53 had a liner or residue, and 81 were drawn at random. It gave no result on 2 more. It hadn't finished 2 more. Our DFT code's whole resistance differed from SIESTA's by a median 1.9%, and by at most 17%.", "adhesion": "Works of adhesion missed our lab check, on 12 similar pairs, nearly all with Cu. Clean cells at 0 K differed from the measurements, most of which were made hot, by 99% of their size on average (10 too high).", "our_tests_of_these_stacks": "In 12 stacks, longer leads with refined k-points moved the resistance by under 4%, but by 9% through graphene. In eight, denser k-points moved the work by under 1%. The structure is far less sure. Nearly tied forms have differed twofold in resistance. In ten such joins a repeat of 1.6 to 2 times the area, with nearly the same amount, changed the resistance by a median 11% and by up to 33%. It changed the work by a median 11% and by up to 43%, except that the weakest join's doubled. Those changes include any misses of the searches. In 12 drawn at random, a search of twice the effort from another seed ended over 0.01 J/m² lower twice and higher twice, by up to 0.09 J/m² (about 4% of a typical work). ", "limits": "A join with foreign atoms is in the lowest form that was found with the conductors' faces free to rearrange, and not as a process would leave it. Leads of one conductor are aligned or twinned, so their clean join has no ordinary grain boundary and little or no resistance, whereas two conductors' has its own. The repeat is too small for wide islands. Semilocal functionals can make an oxide or a halide conduct too well."}, "layers_in_r²SCAN": {"lower Cu": {"crystal": "fcc", "surface_cells": 9, "principal_strains_in_the_plane_percent": [0.0, 0.0], "strain_along_the_normal_percent": 0.0}, "C": {"atoms": {"C": 4}, "atoms_per_nm2": 7.0, "range_of_their_heights_A": 0.01}, "upper Cu": {"crystal": "fcc", "surface_cells": 9, "principal_strains_in_the_plane_percent": [0.0, 0.0], "strain_along_the_normal_percent": 0.0, "least_angle_between_its_closest_rows_and_those_of_the_crystal_below_deg": 0}, "the_conductor's_atoms_at_the_join_beyond_two_perfect_faces": -2}, "resistance": {"by_method": {"r²SCAN": {"specific_resistance_fOhm_m2": 0.497, "conductance_per_fOhm_m2": 0.7159, "perfect_crystal's_ballistic_conductance_per_fOhm_m2": 1.11, "percent_of_channels_reflected": 35.6, "change_in_the_resistance_on_every_other_k_point_percent": 2.6}, "PBEsol": {"specific_resistance_fOhm_m2": 0.491, "conductance_per_fOhm_m2": 0.7201, "perfect_crystal's_ballistic_conductance_per_fOhm_m2": 1.11, "percent_of_channels_reflected": 35.3, "change_in_the_resistance_on_every_other_k_point_percent": 2.3}, "LAK": {"specific_resistance_fOhm_m2": 0.506, "conductance_per_fOhm_m2": 0.7102, "perfect_crystal's_ballistic_conductance_per_fOhm_m2": 1.11, "percent_of_channels_reflected": 35.9, "change_in_the_resistance_on_every_other_k_point_percent": 1.3}}, "range_across_methods_as_percent_of_their_mean": 3.0, "what_it_adds_to_a_via_of_10_by_10_nm_in_r²SCAN_ohm": 4.97}, "adhesion": {"the weakest cut": {"work_of_separation_J_m2": {"r²SCAN": 2.55, "PBEsol": 2.89, "RPBE": 1.59}, "C_atoms_on_each_half": {"lower": 0, "upper": 4}, "outer_layers_of_each_relaxed_half_ending_at_its_face": {"lower": "9 Cu / 9 Cu / 9 Cu", "upper": "9 Cu / 7 Cu / 4 C"}, "work_functions_of_the_parted_faces_in_r²SCAN_eV": {"lower half": 4.54, "upper half": 4.89}}}, "other_low_forms": [{"r²SCAN_energy_over_the_given_form_J_m2": 0.042, "r²SCAN_specific_resistance_fOhm_m2": 0.58}, {"r²SCAN_energy_over_the_given_form_J_m2": 0.067, "r²SCAN_specific_resistance_fOhm_m2": 0.499}], "with_copper_for_comparison": {"Cu(111) | about 7.5 C atoms per nm² | Cu(111)": {"specific_resistance_fOhm_m2": {"r²SCAN": 0.567, "PBEsol": 0.557, "LAK": 0.581}, "work_of_separation_J_m2": {"r²SCAN": 2.4, "PBEsol": 2.69, "RPBE": 1.56}}}, "bonds_and_charges_in_r²SCAN": {"C": {"its_atoms": {"C": {"atoms": 4, "mean_bader_charge_e": -0.52}}, "their_neighbours": {"C-C": {"shortest_A": 1.44, "within_1.82_A": {"for_each_atom": 1.5, "mean_A": 1.45}}, "C-Cu": {"shortest_A": 1.99, "within_2.5_A": {"for_each_atom": 3.5, "mean_A": 2.12}}}, "the_leads'_atoms_within_its_range_of_heights": {"Cu": {"atoms": 7, "mean_bader_charge_e": 0.1}}, "the_leads'_atoms_that_it_touches_beyond_that_range": {"Cu": {"atoms": 8, "mean_bader_charge_e": 0.13}}}, "the leads' deeper relaxed planes": {"lower Cu": {"Cu": {"atoms": 27, "mean_bader_charge_e": 0.0}}, "upper Cu": {"Cu": {"atoms": 23, "mean_bader_charge_e": 0.01}}}, "net_bader_charge_e_per_nm2": {"C": -3.6}}, "notes": ["From the bottom up, the repeat's layers of atoms around the C are 9 Cu / 9 Cu / 7 Cu + 4 C / 9 Cu / 9 Cu, with 1.8, 1.8, 1.8 and 1.8 Å between their mean heights. Those foreign atoms have 3 bonds to each other. The plane there that the fewest bonds between the leads' atoms cross has 77% as many as in the lower crystal, counting a bond as fading from 2.6 to 2.91 Å."], "structure": {"about": "The relaxed slab. Its first 27 atoms and its next 27 are perfect crystal, which the lower and the upper lead continue.", "cell_A": [[7.5851, 0.0, 0.0], [0.0, 7.5851, 0.0], [0.0, 0.0, 37.0]], "atoms_A": [["Cu", 1.264, 1.264, 10.076], ["Cu", 1.264, 3.793, 10.076], ["Cu", 1.264, 6.321, 10.076], ["Cu", 3.793, 1.264, 10.076], ["Cu", 3.793, 3.793, 10.076], ["Cu", 3.793, 6.321, 10.076], ["Cu", 6.321, 1.264, 10.076], ["Cu", 6.321, 3.793, 10.076], ["Cu", 6.321, 6.321, 10.076], ["Cu", 0.0, 0.0, 8.288], ["Cu", 0.0, 2.528, 8.288], ["Cu", 0.0, 5.057, 8.288], ["Cu", 2.528, 0.0, 8.288], ["Cu", 2.528, 2.528, 8.288], ["Cu", 2.528, 5.057, 8.288], ["Cu", 5.057, 0.0, 8.288], ["Cu", 5.057, 2.528, 8.288], ["Cu", 5.057, 5.057, 8.288], ["Cu", 6.321, 6.321, 6.5], ["Cu", 6.321, 1.264, 6.5], ["Cu", 6.321, 3.793, 6.5], ["Cu", 1.264, 6.321, 6.5], ["Cu", 1.264, 1.264, 6.5], ["Cu", 1.264, 3.793, 6.5], ["Cu", 3.793, 6.321, 6.5], ["Cu", 3.793, 1.264, 6.5], ["Cu", 3.793, 3.793, 6.5], ["Cu", -0.003, 2.531, 26.251], ["Cu", -0.003, 0.002, 26.251], ["Cu", -0.003, 5.059, 26.251], ["Cu", 5.053, 2.531, 26.251], ["Cu", 5.053, 0.002, 26.251], ["Cu", 5.053, 5.059, 26.251], ["Cu", 2.525, 2.531, 26.251], ["Cu", 2.525, 0.002, 26.251], ["Cu", 2.525, 5.059, 26.251], ["Cu", 6.317, 1.266, 28.039], ["Cu", 6.317, 6.323, 28.039], ["Cu", 6.317, 3.795, 28.039], ["Cu", 3.789, 1.266, 28.039], ["Cu", 3.789, 6.323, 28.039], ["Cu", 3.789, 3.795, 28.039], ["Cu", 1.261, 1.266, 28.039], ["Cu", 1.261, 6.323, 28.039], ["Cu", 1.261, 3.795, 28.039], ["Cu", 5.053, 0.002, 29.827], ["Cu", 5.053, 5.059, 29.827], ["Cu", 5.053, 2.531, 29.827], ["Cu", 2.525, 0.002, 29.827], ["Cu", 2.525, 5.059, 29.827], ["Cu", 2.525, 2.531, 29.827], ["Cu", -0.003, 0.002, 29.827], ["Cu", -0.003, 5.059, 29.827], ["Cu", -0.003, 2.531, 29.827], ["Cu", 6.326, 6.287, 17.243], ["Cu", 6.322, 1.247, 17.269], ["Cu", 3.791, 3.812, 17.268], ["Cu", 1.263, 6.321, 17.268], ["Cu", 1.271, 1.248, 17.203], ["Cu", 6.322, 3.781, 17.225], ["Cu", 3.785, 6.356, 17.242], ["Cu", 3.792, 1.276, 17.223], ["Cu", 1.259, 3.808, 17.205], ["Cu", 5.052, 5.053, 15.458], ["Cu", 5.062, 0.004, 15.458], ["Cu", 5.057, 2.529, 15.45], ["Cu", 0.003, 5.052, 15.445], ["Cu", -0.005, -0.002, 15.458], ["Cu", 0.003, 2.521, 15.417], ["Cu", 2.533, 5.059, 15.458], ["Cu", 2.526, 0.004, 15.443], ["Cu", 2.526, 2.536, 15.417], ["Cu", 3.797, 3.798, 13.656], ["Cu", 3.793, 6.321, 13.665], ["Cu", 3.795, 1.262, 13.655], ["Cu", 6.318, 3.794, 13.655], ["Cu", 6.321, 6.321, 13.666], ["Cu", 6.317, 1.259, 13.656], ["Cu", 1.266, 3.799, 13.645], ["Cu", 1.264, 6.321, 13.666], ["Cu", 1.263, 1.258, 13.645], ["Cu", 2.53, 2.529, 11.87], ["Cu", 2.53, 5.06, 11.868], ["Cu", 2.53, -0.003, 11.869], ["Cu", 5.057, 2.528, 11.87], ["Cu", 5.057, 5.06, 11.868], ["Cu", 5.056, -0.003, 11.868], ["Cu", -0.002, 2.528, 11.87], ["Cu", -0.001, 5.06, 11.869], ["Cu", -0.002, -0.004, 11.868], ["Cu", 4.978, 7.536, 19.057], ["Cu", 5.132, 5.108, 19.058], ["Cu", 2.601, 5.119, 19.057], ["Cu", 5.055, 2.53, 19.054], ["Cu", 2.467, 0.111, 19.057], ["Cu", 7.509, 7.526, 19.057], ["Cu", 0.058, 4.948, 19.058], ["Cu", 3.784, 6.357, 20.872], ["Cu", 3.788, 3.811, 20.843], ["Cu", 3.788, 1.28, 20.888], ["Cu", 1.262, 6.324, 20.844], ["Cu", 1.256, 3.81, 20.907], ["Cu", 1.264, 1.253, 20.905], ["Cu", 6.324, 6.288, 20.872], ["Cu", 6.318, 3.781, 20.89], ["Cu", 6.318, 1.249, 20.843], ["Cu", 2.529, 5.061, 22.655], ["Cu", 2.521, 2.538, 22.697], ["Cu", 2.521, 0.01, 22.668], ["Cu", 0.0, 5.052, 22.67], ["Cu", 0.0, 2.523, 22.697], ["Cu", -0.007, 0.0, 22.655], ["Cu", 5.048, 5.055, 22.655], ["Cu", 5.053, 2.53, 22.665], ["Cu", 5.058, 0.006, 22.655], ["Cu", 1.262, 3.801, 24.47], ["Cu", 1.259, 1.26, 24.47], ["Cu", 1.261, 6.323, 24.449], ["Cu", 6.314, 3.796, 24.461], ["Cu", 6.313, 1.261, 24.46], ["Cu", 6.317, 6.322, 24.449], ["Cu", 3.793, 3.8, 24.46], ["Cu", 3.792, 1.265, 24.461], ["Cu", 3.79, 6.324, 24.449], ["C", 0.592, 2.827, 19.059], ["C", 1.933, 2.232, 19.047], ["C", 3.125, 3.032, 19.055], ["C", 6.984, 2.028, 19.056]]}, "run_times": ["r²SCAN relaxation of a bulk crystal, in our DFT code (1 atoms): 7 s on 8 vCPUs (AMD EPYC).", "r²SCAN relaxation of the bulk crystals on their common plane lattice, in our DFT code (1 atoms): 22 s on 16 vCPUs (Intel Xeon).", "search for the stack's forms with the learned potentials PET-MAD-XS and PET-MAD, 4 runs (128 atoms): 2,773 to 3,938 s each on 16 vCPUs (AMD EPYC).", "r²SCAN relaxation of the stack, in our DFT code, 14 runs (126 to 130 atoms): 304 to 1,676 s each on 16 vCPUs (AMD EPYC, Intel Xeon).", "r²SCAN single point of a strained bulk crystal, in our DFT code (1 atoms): 11 s on 16 vCPUs (AMD EPYC).", "r²SCAN single point, in our DFT code, 3 runs (128 atoms): 52 to 56 s each on one H100.", "search for the weakest cut with the learned potentials PET-MAD-XS and PET-MAD, 2 runs (128 atoms): 321 to 495 s each on 16 vCPUs (AMD EPYC).", "r²SCAN relaxation of one of the parted halves, in our DFT code, 12 runs (54 to 74 atoms): 60 to 391 s each on 16 vCPUs (AMD EPYC, Intel Xeon).", "r²SCAN single point, in our DFT code, 2 runs (63 to 65 atoms): 780 to 1,550 s each on 16 vCPUs (Intel Xeon).", "PBEsol relaxation of a bulk crystal, in our DFT code (1 atoms): 6 s on 8 vCPUs (AMD EPYC).", "PBEsol single point, in our DFT code, 2 runs (63 to 65 atoms): 448 to 1,411 s each on 16 vCPUs (Intel Xeon).", "RPBE relaxation of a bulk crystal, in our DFT code (1 atoms): 10 s on 8 vCPUs (AMD EPYC).", "RPBE single point, in our DFT code, 2 runs (63 to 65 atoms): 306 to 536 s each on 16 vCPUs (AMD EPYC, Intel Xeon).", "PBEsol single point, in our DFT code (128 atoms): 385 s on 32 vCPUs (AMD EPYC).", "RPBE single point, in our DFT code (128 atoms): 713 s on 32 vCPUs (AMD EPYC 9755).", "r²SCAN transmission in our DFT code, 2 runs (218 atoms): 78 to 80 s each on one H100.", "PBEsol transmission in our DFT code (218 atoms): 801 s on 32 vCPUs (AMD EPYC).", "LAK transmission in our DFT code (218 atoms): 3,368 s on 32 vCPUs (Intel Xeon).", "r²SCAN transmission in our DFT code (218 atoms): 910 s on 32 vCPUs (AMD EPYC)."]}